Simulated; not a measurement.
{"formula": "Sr2B5O9(OH)·H2O", "space_group": "P1", "property": "point defect", "of": {"defect": "Li on Sr's site", "site": ["Sr", "1a", 0.0033, 0.813, 0.4759]}, "method": {"name": "HSE06 supercell at one k-point, with the atoms held where r²SCAN left them after a search in PBEsol, and corrected for its size", "program": "VASP 6.6.1, with our DFT code for the band gap and the permittivities, and pydefect 0.10.1 for the correction", "known_error": "Only two deep acceptors' levels were checked, which were 0.06 and 0.13 eV deeper than measured; it binds localised holes less deeply than our study in r²SCAN, by up to 2 eV in the widest gaps."}, "notes": ["Only the nearest neighbours are listed, so longer bonds may be left out.", "The remaining notes are on the crystal's structure and ground state.", "The gap in r²SCAN is typically 20 to 30% too narrow, by our tests."], "caution": "Some of these results are doubtful; see the notes after them.", "values": {"host_band_gap_eV": 6.95, "stable_charges": [0, -1], "further_charges_may_be_stable": true, "transition_levels": [{"charges": "0/-1", "above_valence_band_eV": 1.13, "below_conduction_band_eV": 5.82}]}, "structure": {"cell": {"a": 6.495, "b": 6.512, "c": 11.329, "alpha": 88.33, "beta": 86.12, "gamma": 61.37}, "sites": [["Sr", "1a", 0, 0, 0], ["Sr", "1a", 0.0033, 0.813, 0.4759], ["Sr", "1a", 0.4132, 0.9532, 0.6879], ["Sr", "1a", 0.4126, 0.4544, 0.1946], ["H", "1a", 0.925, 0.6468, 0.7259], ["H", "1a", 0.9633, 0.2597, 0.2273], ["H", "1a", 0.8685, 0.2076, 0.7617], ["H", "1a", 0.8976, 0.7481, 0.2353], ["H", "1a", 0.9232, 0.9395, 0.7349], ["H", "1a", 0.9198, 1.0316, 0.233], ["B", "1a", 0.3119, 0.3432, 0.9563], ["B", "1a", 0.353, 0.1617, 0.4163], ["B", "1a", 0.4028, 0.4138, 0.7477], ["B", "1a", 0.4158, 0.9181, 0.2393], ["B", "1a", 0.4949, 0.6029, 0.9089], ["B", "1a", 0.493, 0.4109, 0.5218], ["B", "1a", 0.5301, 0.9153, 0.0144], ["B", "1a", 0.5754, 0.7247, 0.4329], ["B", "1a", 0.8715, 0.5236, 0.9949], ["B", "1a", 0.9055, 0.3313, 0.4746], ["O", "1a", 0.0163, 0.7919, 0.2487], ["O", "1a", 0.0963, 0.3571, 0.0148], ["O", "1a", 0.1381, 0.1691, 0.4789], ["O", "1a", 0.3097, 0.3139, 0.8276], ["O", "1a", 0.3185, 0.5623, 0.9772], ["O", "1a", 0.3363, 0.1367, 0.2852], ["O", "1a", 0.3727, 0.372, 0.4266], ["O", "1a", 0.3987, 0.3584, 0.6333], ["O", "1a", 0.4004, 0.881, 0.1228], ["O", "1a", 0.4413, 0.8475, 0.9156], ["O", "1a", 0.441, 0.6571, 0.5192], ["O", "1a", 0.497, 0.5499, 0.7811], ["O", "1a", 0.5033, 0.7252, 0.3109], ["O", "1a", 0.5109, 0.1457, 0.0079], ["O", "1a", 0.5511, 0.9525, 0.4603], ["O", "1a", 0.7306, 0.4449, 0.9512], ["O", "1a", 0.7499, 0.2541, 0.5118], ["O", "1a", 0.7867, 0.7529, 0.0234], ["O", "1a", 0.8305, 0.5535, 0.4344], ["O", "1a", 0.8507, 0.2111, 0.2076], ["O", "1a", 0.8512, 0.7934, 0.6846], ["O", "1a", 0.9887, 0.0471, 0.7706]], "relaxed_in": "r²SCAN", "starting_structure": "a measured one from the Crystallography Open Database"}, "ground_state": {"method": "r²SCAN", "program": "our DFT code", "energy_above_hull_meV_per_atom": 0, "magnetic_order": "none"}, "notes_on_the_results": {"notes": ["Charges from +1 to −1 were calculated, in a supercell of 126 atoms whose images lie 11.2 Å apart. There, at one mean-value k-point, away from Γ, VASP relaxed ten defect structures with PBEsol, and then, with r²SCAN, the best at each charge that the defect held. A relaxation stops, often at its first step in the second functional, once it is predicted to gain under 4 meV more in the first or 8 meV in the second, and that gain is counted. One that runs out of steps may have up to 50 meV left. The size correction (after Kumagai and Oba) uses a static permittivity of 6.6 to 8.7 by axis. Of three sites it is on the one that is lowest at a charge of −1, by 0.28 and 0.40 eV in PBEsol. Its other charges were started only there, and on another site its levels may differ. Of the four sites that Sr has, only three were calculated.", "VASP then ran HSE06 on two of the defect's structures and on the perfect cell, with the atoms held. Those are the states that were stable in r²SCAN or might become so, and the hybrid hasn't tested any other charge. The valence-band top is the perfect cell's highest level, moved by r²SCAN's step from its k-point to the true top, and the gap of 7.0 eV is HSE06's by our DFT code.", "As the Fermi level rises through the gap, the defect's charge goes from 0 to −1. (0/−1) lies 1.13 eV above the valence-band top and 5.82 eV below the conduction-band bottom. No positive state was found to be stable in the gap (but no starting structure put a second hole into the first one's distortion).", "Counting from the valence-band top, the study from r²SCAN's energies, in the same gap, has (0/−1) at 2.25 eV. That study's energy at a charge of 0 isn't plain r²SCAN's, whose self-interaction tends to spread a carrier. The trapped hole's energy is taken from its orbital, as calculated in the same structure without that carrier.", "At a charge of −1, it has 5 O at 1.97 to 2.53 Å and 3 H at 2.24 to 2.67 Å, where Sr had 8 O at 2.50 to 2.85 Å and 3 H at 2.95 to 3.02 Å (of which 3 O are now 3.05 to 3.62 Å away), and lies 0.8 Å off the site, and 2 H atoms have moved 0.9 to 1.0 Å towards the defect's site. At a charge of 0, with one unpaired electron and 91% of the atoms' spin on one O, it has 4 O at 1.90 to 2.57 Å and 3 H at 2.46 to 3.03 Å, where Sr had 8 O at 2.50 to 2.85 Å and 3 H at 2.95 to 3.02 Å (of which 4 O are now 2.79 to 3.78 Å away), and lies 1.0 Å off the site, and one H atom has moved 1.4 Å towards the defect's site.", "At a charge of 0, HSE06 leaves a force of 0.7 eV/Å, net of any in the perfect cell, on an atom, so that state might gain up to some tenths of an eV by relaxing. With self-interaction taken out, the study in r²SCAN traps a hole 2.25 eV from the valence-band top, at a charge of 0. Methods can differ by half an eV or more on such a carrier, even on one structure.", "HSE06 often makes so wide a gap too narrow, by a few tenths of an eV or, in the widest, by over 2 eV, so levels may lie further from one edge or both than is given, and one just inside the true gap may be missed.", "Another form of this crystal is 4 meV per atom lower, so this one may be unstable to a distortion that this supercell can't hold."]}, "run_times": {"this_property": ["Our DFT code, r²SCAN single point (42 atoms, 24 k-points): 6 s on 16 vCPUs (AMD EPYC).", "Our DFT code, HSE06 single point with band energies (42 atoms, 18 k-points, bands at 2 k-points): 2.1 min on 16 vCPUs (AMD EPYC).", "Our DFT code, r²SCAN single point with band energies (42 atoms, 60 k-points, bands at 4 k-points): 10 s on 16 vCPUs (AMD EPYC).", "Our DFT code, r²SCAN DFPT Γ-point phonons, permittivity and Born charges with their ground state (42 atoms, 24 k-points, further k-points of its own for the field's response): 2.0 min on 16 vCPUs (AMD EPYC).", "pydefect, finite-size charge corrections, 23 runs: 2 to 4 s each on 4 vCPUs (AMD EPYC), summing to 59 s.", "Its runs, timed or not, include those on the perfect crystal, and the semilocal search for the defect's structures."]}}